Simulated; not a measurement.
{"formula": "MgFe2Cr3O8", "space_group": "Cm", "property": "electric field gradients and quadrupole couplings", "method": {"name": "r²SCAN+U (U = 2.5 eV on Fe and 1 eV on Cr)", "program": "dft", "known_error": "In our tests on 74 crystals, none a known magnet or with a U, 83 quadrupole couplings lay typically 10% from the measured ones, but small ones can be far off, and in four salts with nearly degenerate d orbitals Fe's Mössbauer splittings were mostly 1.6 to 3 times too large."}, "notes": ["The gradients are for atoms at rest. Vzz is the tensor's principal value of largest size. A coupling is the size of eQVzz/h, for the isotope's tabulated quadrupole moment Q (Stone, IAEA, INDC(NDS)-0833, 2021). A site's number counts its element's sites in the structure's order.", "The gradients are those of the magnetic state, whose order, uneven filling of the orbitals or slight distortion can give a site a gradient or an asymmetry that the structure's symmetry forbids. Where it makes a site's atoms differ, the largest is given. An NQR line leaves out the hyperfine field of that order, which would split it.", "The remaining notes are on the crystal's structure and ground state.", "In our tests on oxides, the gap in r²SCAN with a U missed measured ones by 0.5 eV on average, and was about as often too wide as too narrow.", "r²SCAN+U can choose the wrong magnetic order, or give one to a crystal that really has none.", "With a U, an order of the d orbitals can distort a crystal far more than it really does."], "caution": "Some of these results are doubtful; see the notes after them.", "structure": {"cell": {"a": 10.271, "b": 5.931, "c": 5.913, "beta": 124.68}, "sites": [["Mg", "2a", 0, 0, 0], ["Fe", "2a", 0.2482, 0, 0.7503], ["Fe", "2a", 0.6233, 0, 0.8718], ["Cr", "2a", 0.6258, 0, 0.3717], ["Cr", "4b", 0.3744, 0.2502, 0.3729], ["O", "2a", 0.3856, 0, 0.6098], ["O", "2a", 0.3884, 0, 0.1606], ["O", "2a", 0.8641, 0, 0.1363], ["O", "2a", 0.8636, 0, 0.5903], ["O", "4b", 0.1105, 0.2721, 0.6047], ["O", "4b", 0.137, 0.2692, 0.1375]], "relaxed_in": "r²SCAN+U (U = 2.5 eV on Fe and 1 eV on Cr)", "starting_structure": "a calculated one from the Materials Project"}, "values": {"sites": {"Mg": {"Vzz_1e21_V_per_m2": -0.147, "asymmetry": 0.04, "Vzz_axis": "at 37° to its shortest bond (to O)", "isotope": "25Mg", "quadrupole_coupling_size_MHz": 0.709, "highest_NQR_line_MHz": 0.213}, "Fe1": {"Vzz_1e21_V_per_m2": 20.0, "asymmetry": 0.02}, "Fe2": {"Vzz_1e21_V_per_m2": -2.2, "asymmetry": 0.31}, "Cr1": {"Vzz_1e21_V_per_m2": 0.86, "asymmetry": 0.58, "isotope": "53Cr", "quadrupole_coupling_size_MHz": 3.11, "highest_NQR_line_MHz": 1.64}, "Cr2": {"Vzz_1e21_V_per_m2": -1.01, "asymmetry": 0.46, "isotope": "53Cr", "quadrupole_coupling_size_MHz": 3.68, "highest_NQR_line_MHz": 1.9}, "O1": {"Vzz_1e21_V_per_m2": 0.99, "asymmetry": 0.47, "isotope": "17O", "quadrupole_coupling_size_MHz": 0.615, "highest_NQR_line_MHz": 0.177}, "O2": {"Vzz_1e21_V_per_m2": -0.68, "asymmetry": 0.88, "isotope": "17O", "quadrupole_coupling_size_MHz": 0.419, "highest_NQR_line_MHz": 0.113}, "O3": {"Vzz_1e21_V_per_m2": -1.39, "asymmetry": 0.54, "isotope": "17O", "quadrupole_coupling_size_MHz": 0.862, "highest_NQR_line_MHz": 0.246}, "O4": {"Vzz_1e21_V_per_m2": -0.72, "asymmetry": 0.04, "isotope": "17O", "quadrupole_coupling_size_MHz": 0.447, "highest_NQR_line_MHz": 0.134}, "O5": {"Vzz_1e21_V_per_m2": -1.27, "asymmetry": 0.41, "isotope": "17O", "quadrupole_coupling_size_MHz": 0.785, "highest_NQR_line_MHz": 0.228}, "O6": {"Vzz_1e21_V_per_m2": -1.27, "asymmetry": 0.51, "isotope": "17O", "quadrupole_coupling_size_MHz": 0.786, "highest_NQR_line_MHz": 0.226}}}, "ground_state": {"method": "r²SCAN+U", "program": "dft", "energy_above_hull_meV_per_atom": 11, "magnetic_order": "antiferromagnetic"}, "notes_on_the_results": {"notes": ["Where the asymmetry is near 1, Vzz's sign and axis say little.", "The remaining notes are on the crystal's structure and ground state.", "The crystal's structure is within 0.1 Å of space group R3m.", "The crystal's relaxation began in space group R3m with 14 atoms in the primitive cell, and didn't keep that symmetry.", "The electrons with a U may settle in several states, and this is the lowest that a search found in this cell."]}, "run_times": {"this_property": ["r²SCAN+U single point with electric field gradients (28 atoms, 160 k-points, spin-polarised): 2.5 min on 16 vCPUs (AMD EPYC)."]}}